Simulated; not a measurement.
{"formula": "SrCd3(CO3)4", "space_group": "R32", "property": "effective masses", "method": {"name": "r²SCAN without spin–orbit coupling or phonons, as the bare bands' conductivity masses, averaged over each edge's carriers at 300 K", "program": "The DFT code and BoltzTraP2 26.3.1", "known_error": "We have no test on bands as narrow as its holes', whose masses depend strongly on the functional, and whose real carriers often hop as small polarons, while in our tests the electrons' masses of 12 semiconductors were 8% off HSE06's."}, "notes": ["A carrier's mass is the harmonic mean over directions.", "The distance to the next band is the least at one k-point, among the states within 0.1 eV of the edge.", "Coordinates of k are in the reciprocal axes of the conventional cell.", "The remaining notes are on the crystal's structure and ground state.", "The gap in r²SCAN is typically 20 to 30% too narrow, by our tests."], "structure": {"cell": {"a": 10.058, "c": 8.496}, "sites": [["Sr", "3a", 0, 0, 0], ["Cd", "9d", 0.5294, 0, 0], ["C", "3b", 0, 0, 0.5], ["C", "9e", 0.4665, 0, 0.5], ["O", "9e", 0.5948, 0, 0.5], ["O", "9e", 0.8721, 0, 0.5], ["O", "18f", 0.0072, 0.2049, 0.8235]], "relaxed_in": "r²SCAN", "starting_structure": "a calculated one from the Alexandria database"}, "values": {"electron_mass_mₑ": 0.68, "electron_masses_by_direction_mₑ": {"in the ab plane": 0.53, "along c": 1.6}, "electron_density_of_states_mass_mₑ": 0.75, "effective_density_of_conduction_states_at_300_K_per_cm3": 1.6e+19, "conduction_bottom_at": "Γ", "distance_to_the_next_conduction_band_eV": 1.85, "hole_mass_mₑ": 3.1, "hole_masses_by_direction_mₑ": {"in the ab plane": 2.5, "along c": 6.0}, "hole_density_of_states_mass_mₑ": 3.1, "effective_density_of_valence_states_at_300_K_per_cm3": 1.4e+20, "valence_top_at": "zone-boundary point k = (0, 1, 0.5)", "distance_to_the_next_valence_band_eV": 0.19}, "ground_state": {"method": "r²SCAN", "program": "dft", "energy_above_hull_meV_per_atom": 28, "magnetic_order": "none"}, "run_times": {"this_property": ["r²SCAN single point with band energies (20 atoms, 54 k-points, bands at 34 k-points): 29 s on 4 vCPUs (Intel Xeon).", "r²SCAN single point with band energies, 4 runs (20 atoms, 54 k-points): from 18 s (bands at 70 k-points) to 80 s (bands at 320 k-points) on 16 vCPUs (Intel Xeon), summing to 2.5 min.", "BoltzTraP2, band interpolation and Boltzmann transport (20 atoms, 4 bands, 261 irreducible k-points): 3 s on 4 vCPUs (AMD EPYC).", "Together these used 42 vCPU-minutes."]}}